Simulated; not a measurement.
{"formula": "ZrPd6Pt2", "space_group": "P4_2/mnm", "property": "electric field gradients and quadrupole couplings", "method": {"name": "r²SCAN", "program": "our DFT code", "known_error": "These runs use's own PAW data, which differ from the ground state's."}, "notes": ["The gradients are for atoms at rest. Vzz is the tensor's principal value of largest size. A coupling is the size of eQVzz/h, for the isotope's tabulated quadrupole moment Q (Stone, IAEA, INDC(NDS)-0833, 2021). A site's number counts its element's sites in the structure's order.", "Spin–orbit coupling is left out, which can move the gradients at and beside Pt. In our tests it moved some heavy elements' by next to nothing, and Bi's in Bi₂Se₃ by over half.", "We haven't compared a gradient at Pt with measurement, so the known error doesn't cover it."], "caution": "Some of these results are doubtful; see the notes after them.", "values": {"sites": {"Zr": {"Vzz_1e21_V_per_m2": 3.14, "asymmetry": 0.17, "isotope": "91Zr", "quadrupole_coupling_size_MHz": 13.4, "highest_NQR_line_MHz": 3.98}, "Pd1": {"Vzz_1e21_V_per_m2": -3.96, "asymmetry": 0.16, "isotope": "105Pd", "quadrupole_coupling_size_MHz": 63.2, "highest_NQR_line_MHz": 18.9}, "Pd2": {"Vzz_1e21_V_per_m2": 4.11, "asymmetry": 0.06, "isotope": "105Pd", "quadrupole_coupling_size_MHz": 65.6, "highest_NQR_line_MHz": 19.7}, "Pt": {"Vzz_1e21_V_per_m2": -6.92, "asymmetry": 0.22, "Vzz_axis": "at right angles to c"}}}, "structure": {"cell": {"a": 8.383, "c": 3.97}, "sites": [["Zr", "2a", 0, 0, 0], ["Pd", "4f", 0.3332, 0.3332, 0], ["Pd", "8i", -0.0004, 0.6674, 0], ["Pt", "4g", 0.3339, 0.6661, 0]], "relaxed_in": "r²SCAN", "starting_structure": "a guess, made by putting other elements into another crystal's structure, and relaxing or resizing it with learned potentials"}, "ground_state": {"method": "r²SCAN", "program": "our DFT code", "energy_above_hull_meV_per_atom": 0, "magnetic_order": "none"}, "notes_on_the_results": {"notes": ["By Löwdin's projections in our DFT code, Pt's d orbitals hold 9.02 electrons, and dxy + dx²−y² − (dxz + dyz)/2 − dz² is +0.02, with z along the axis of Vzz. These counts move charge from anions to cations, so they compare only between sites with like neighbours, and to about 0.03 electron. A positive imbalance makes Vzz more positive, but uneven p orbitals, which aren't counted, often outweigh it.", "The gradient at Pd1, Pd2 and Pt is what is left of large parts that cancel. In our repeats of gradients over 0.3 × 10²¹ V/m² that passed our other checks, our DFT code's and VASP's sizes differed by over a quarter at 3 of 36 sites of Pd.", "At Zr, Pd1 and Pd2, a coarser mesh of k-points may change the gradient by up to a quarter, or by 0.04 × 10²¹ V/m² where it is small."]}, "run_times": {"this_property": ["Our DFT code, r²SCAN single point with electric field gradients (18 atoms, 704 k-points): 4.8 min on 4 vCPUs (Intel Xeon).", "Our DFT code, r²SCAN single point with electric field gradients on a coarser k-mesh as a check (18 atoms, 350 k-points): 37 s on 4 vCPUs (Intel Xeon).", "Our DFT code, r²SCAN single point (18 atoms, 350 k-points): 30 s on 16 vCPUs (Intel Xeon).", "Together these used 30 vCPU-minutes."]}}